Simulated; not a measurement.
{"formula": "C3H6NNaO4", "space_group": "P2_1/c", "property": "Bader charges", "method": {"name": "r²SCAN+rVV10, with Bader's analysis of the density", "program": "our DFT code", "known_error": "In our tests on over 100 crystals, our DFT code's and VASP's mean charges of an element differed by 0.01 e in the median, and by about 0.3 e at most, in perchlorates, where our DFT code's match a calculation with all the electrons."}, "notes": ["Sites are numbered by element in the order of the structure's list, and are given only where an element's atoms differ by 0.05 e or more.", "A Bader charge is not an oxidation state: in a salt it's usually smaller, and in an alloy it also counts how the atoms share the space.", "Our own script averages the atoms' charges, and gives any maximum of the density on a bond between two like atoms of a non-metal or metalloid to those atoms.", "The remaining notes are on the crystal's structure and ground state.", "The gap in r²SCAN+rVV10 is typically 20 to 30% too narrow, by our tests."], "structure": {"cell": {"a": 13.457, "b": 6.081, "c": 6.346, "beta": 102.06}, "sites": [["Na", "4e", 0.1235, 0.1105, 0.1111], ["C", "4e", 0.2123, 0.6225, 0.0331], ["C", "4e", 0.3048, 0.7355, 0.5451], ["C", "4e", 0.4065, 0.6612, 0.0649], ["O", "4e", 0.0313, 0.0914, 0.7542], ["O", "4e", 0.1312, 0.7131, 0.0601], ["O", "4e", 0.2201, 0.0789, 0.4927], ["O", "4e", 0.3635, 0.1106, 0.0369], ["N", "4e", 0.2832, 0.5299, 0.5325], ["H", "4e", 0.0285, 0.6364, 0.8544], ["H", "4e", 0.0642, -0.0258, 0.6863], ["H", "4e", 0.3272, 0.2532, 0.0209], ["H", "4e", 0.4075, 0.5564, 0.9255], ["H", "4e", 0.4226, 0.5553, 0.2073], ["H", "4e", 0.4663, 0.7163, 0.5774]], "relaxed_in": "r²SCAN+rVV10", "starting_structure": "a measured one from the Crystallography Open Database"}, "values": {"mean_charges_e": {"Na": 0.9, "C": 0.78, "O": -1.16, "N": -0.65, "H": 0.34}, "charges_of_unlike_sites_e": {"C1": 1.73, "C2": 0.65, "C3": -0.03, "O1": -1.29, "O2": -1.29, "O3": -1.3, "O4": -0.78, "H1": 0.62, "H2": 0.62, "H3": 0.64, "H4": 0.06, "H5": 0.06, "H6": 0.07}, "mean_basin_volumes_Å3": {"Na": 8.4, "C": 7.0, "O": 15.8, "N": 12.5, "H": 3.7}}, "ground_state": {"method": "r²SCAN+rVV10", "program": "our DFT code", "energy_above_hull_meV_per_atom": 217, "magnetic_order": "none"}, "notes_on_the_results": {"notes": ["The remaining notes are on the crystal's structure and ground state.", "Its volume ends 7% smaller than in the measured structure from which it began. The calculation leaves out thermal and zero-point expansion."]}, "run_times": {"this_property": ["Our DFT code, r²SCAN+rVV10 single point with Bader charges (60 atoms, 72 k-points): 30 s on 16 vCPUs (AMD EPYC)."]}}